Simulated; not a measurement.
{"formula": "Pt2Ge", "space_group": "P-62m", "property": "relaxed structure and ground state", "method": {"name": "PBEsol", "program": "VASP 6.6.1", "in_general": "The crystal is relaxed with density functional theory in VASP, a plane-wave PAW code, using PBEsol, a GGA functional, with spin. DFT starts from a learned potential's guess (PET-MAD or PET-OMat) where that lies near the starting structure, and from the starting structure too where the guess goes far. A few collinear magnetic orders are tried wherever a moment survives, and the relaxation keeps the starting symmetry unless such an order lowers it. All this is at 0 K, for perfectly ordered crystals, without zero-point energy, spin–orbit coupling, a Hubbard U or long-range dispersion forces. VASP gives the energies, forces and stresses, and our own optimiser moves the atoms and the cell, with the stress corrected for the finite cutoff."}, "values": {"volume_Å3_per_atom": 15.23, "density_g_per_cm3": 16.82, "formation_energy_eV_per_atom": -0.374, "band_gap_eV": 0.0, "magnetic_order": "none"}, "structure": {"cell": {"a": 6.751, "c": 3.471}, "sites": [["Pt", "3f", 0.3774, 0, 0], ["Pt", "3g", 0.7155, 0, 0.5], ["Ge", "1a", 0, 0, 0], ["Ge", "2d", "1/3", "2/3", 0.5]], "relaxed_in": "PBEsol", "starting_structure": "a calculated one from the Materials Project", "before_relaxation": {"space_group": "P-62m", "cell": {"a": 6.744, "c": 3.541}, "sites": [["Pt", "3f", 0.3782, 0, 0], ["Pt", "3g", 0.7169, 0, 0.5], ["Ge", "1a", 0, 0, 0], ["Ge", "2d", "1/3", "2/3", 0.5]]}}, "notes_on_the_results": {"notes": ["Relaxed Pt₂Ge: space group P-62m, 9 atoms in the primitive cell, 15.23 Å³ per atom, 16.82 g/cm³", "Neighbours: Pt1 has 5 Ge (1 at 2.55 and 4 at 2.74 Å) and 6 Pt (2 at 2.87 and 4 at 2.88 Å). Pt2 has 4 Ge (2 at 2.43 and 2 at 2.59 Å) and 6 Pt (2 at 2.87 and 4 at 2.88 Å). Ge1 has 9 Pt (3 at 2.55 and 6 at 2.59 Å) [tricapped trigonal prism]. Ge2 has 9 Pt (3 at 2.43 and 6 at 2.74 Å). The shortest Ge–Ge distance is 3.47 Å.", "Formation energy: −0.374 eV per atom, from fcc Pt (space group Fm-3m) and Ge (space group Fd-3m).", "Magnetism: no moments. No lower state came from starting with parallel spins.", "Band gap (PBEsol): none, so it is a metal. Its electrons could fill whole bands, but these overlap the next by at least 1.30 eV. The density of states at the Fermi level, averaged over about 0.1 eV, is 0.19 per eV per atom."]}, "run_times": {"this_calculation": ["VASP, PBEsol single point, 4 runs (9 atoms): from 30 s (225 k-points, light settings) to 2.2 min (225 k-points, spin-polarised, light settings) on 16 vCPUs, summing to 4.3 min.", "The learned potential PET-OMat, finite-difference Hessian to precondition DFT's relaxation, 2 runs (9 atoms): 8 to 10 s each on 4 vCPUs (AMD EPYC).", "VASP, PBEsol relaxation, 2 runs (9 atoms): 2.4 min (432 k-points, 3 steps) and 2.5 min (225 k-points, 4 steps) on 16 vCPUs (Intel Xeon).", "VASP, PBEsol single point with band energies (9 atoms, 396 k-points, bands at 98 k-points): 99 s on 16 vCPUs (Intel Xeon).", "Together these used 2.9 vCPU-hours."]}}